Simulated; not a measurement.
{"formula": "CaMg2Ga2", "space_group": "I4/mmm", "property": "relaxed structure and formation energy", "method": {"name": "r²SCAN", "program": "dft", "known_error": "On alloys and other crystals with few anions or none in our tests, it missed measured formation enthalpies by 0.05 eV per atom and volumes by 1.5% on average. Its competing phases and elements may have used any of our builds. Put on one zero, their energies agreed within 0.13 meV per atom in nine of ten, but about one magnetic run in fifty ended in another state."}, "notes": ["A learned potential took the relaxation's first steps, and DFT finished it. No distortion of lower symmetry was looked for, except any that an order of spins or orbitals brings, so the crystal may be unstable against one.", "The hull is built from a list of measured and predicted phases of these elements, in the same method. Most of those were relaxed by a learned potential and then loosely by DFT, which in a few left the potential's cell as it was.", "The states at the Fermi level are averaged over about 0.1 eV.", "The formation energy is relative to fcc Ca, hcp Mg and α-Ga.", "Our list of phases has no other structure of this formula, so none was compared."], "caution": "Some of these results are doubtful; see the notes after them.", "structure": {"cell": {"a": 4.357, "c": 11.86}, "sites": [["Ca", "2a", 0, 0, 0], ["Mg", "4d", 0, 0.5, 0.25], ["Ga", "4e", 0, 0, 0.3969]], "relaxed_in": "r²SCAN", "before_relaxation": {"source": "a calculated one from the Alexandria database", "space_group": "I4/mmm", "cell": {"a": 4.362, "c": 12.056}, "sites": [["Ca", "2a", 0, 0, 0], ["Mg", "4d", 0, 0.5, 0.25], ["Ga", "4e", 0, 0, 0.3966]]}}, "values": {"formation_energy_eV_per_atom": -0.363, "energy_above_hull_meV_per_atom": 0, "cohesive_energy_eV_per_atom": 2.6, "band_gap_eV": 0.0, "states_at_fermi_level_per_eV_per_atom": 0.47, "unenhanced_sommerfeld_coefficient_mJ_per_K2_per_mol_of_atoms": 1.12, "density_g_per_cm3": 3.36, "volume_Å3_per_atom": 22.52, "magnetic_order": "none", "dimensions_of_bonding": 3, "is_polar": false, "nearest_neighbours_Å": {"Ga–Ga": 2.44, "Mg–Ga": 2.79, "Ca–Ga": 3.31}, "neighbours": {"Ca": "8 Ga at 3.31 Å and 8 Mg at 3.68 Å", "Mg": "4 Ga at 2.79 Å, 4 Mg at 3.08 Å and 4 Ca at 3.68 Å [distorted cuboctahedron]", "Ga": "1 Ga at 2.44 Å, 4 Mg at 2.79 Å and 4 Ca at 3.31 Å"}, "lowest_mixture_of_other_formulas": [{"formula": "CaGa2", "space_group": "P6_3/mmc", "share_of_atoms": 0.6, "formation_energy_eV_per_atom": -0.601, "structure_is_from": "the Materials Project"}, {"formula": "Mg", "share_of_atoms": 0.4}], "energy_above_that_mixture_meV_per_atom": -2}, "notes_on_the_results": {"notes": ["In a separate calculation of its elastic constants at 0 K, a strain lowered the structure's energy, so it came out mechanically unstable. These values are for it undistorted.", "The relaxed crystal is itself among the listed phases, one from Alexandria.", "No moments survive from a start with parallel spins."]}, "run_times": {"relaxation_and_ground_state": ["The learned potential PET-MAD, first guess at the structure, which DFT may not use (5 atoms): 13 s on 4 vCPUs (AMD EPYC).", "r²SCAN single point (5 atoms, 100 k-points, spin-polarised): 8 s on 4 vCPUs (AMD EPYC).", "r²SCAN relaxation (5 atoms, 400 k-points, 5 steps): 14 s on 4 vCPUs (Intel Xeon).", "r²SCAN single point, 3 runs (5 atoms): from 6 s (256 k-points, light settings) to 8 s (256 k-points, spin-polarised, light settings) on 4 vCPUs (AMD EPYC), summing to 22 s.", "r²SCAN single point with band energies (5 atoms, 400 k-points, bands at 184 k-points): 13 s on 4 vCPUs (AMD EPYC).", "Together these used 4.7 vCPU-minutes."]}}